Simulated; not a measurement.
{"formula": "YMnGe", "space_group": "P4/nmm", "property": "plasma frequency and Fermi velocity", "method": {"name": "r²SCAN", "program": "The DFT code and BoltzTraP2 26.3.1", "known_error": "In our tests on 28 metals, its plasma frequencies missed the measured ones by 13% in the median and were mostly too high, most of all in the magnets Fe and FeSn, at 1.7 and 2.6 times the measured."}, "notes": ["BoltzTraP2 interpolated the bands from 405 irreducible k-points. The sums over the Fermi surface are at 300 K, without spin–orbit coupling. The plasma frequency is Drude's, unscreened. All electrons are taken to have one mean free path λ, which isn't calculated. Correlations that make electrons heavier are left out.", "These are the figures of the magnetic order that is given, and can change much with that order.", "The remaining notes are on the crystal's structure and ground state.", "r²SCAN can give a metal moments that are too large, or that the real one lacks, and can choose the wrong order.", "r²SCAN's large moments on Mn made several metals' volumes over 5% too large in our tests."], "caution": "Some of these results are doubtful; see the notes after them.", "structure": {"origin_choice": 2, "cell": {"a": 4.075, "c": 7.236}, "sites": [["Y", "2c", 0.25, 0.25, 0.3481], ["Mn", "2a", 0.75, 0.25, 0], ["Ge", "2c", 0.25, 0.25, 0.7725]], "relaxed_in": "r²SCAN", "starting_structure": "a calculated one from the Alexandria database"}, "values": {"plasma_frequency_eV": 0.53, "rms_fermi_velocity_1e5_m_per_s": 1.1, "resistivity_times_mean_free_path_1e-16_ohm_m2": 209, "lowest_plasma_frequency_eV": 0.48, "highest_plasma_frequency_eV": 0.62, "resistivity_times_mean_free_path_along_best_axis_1e-16_ohm_m2": 161, "resistivity_times_mean_free_path_along_worst_axis_1e-16_ohm_m2": 245}, "ground_state": {"method": "r²SCAN", "program": "dft", "energy_above_hull_meV_per_atom": 0, "magnetic_order": "antiferromagnetic"}, "notes_on_the_results": {"notes": ["The plasma frequency is 0.48 eV in the ab plane and 0.62 along c, with a root mean square of 0.53. On their own k-mesh, these sums have 0.18 states per eV and atom at the Fermi level.", "The resistivity times λ is 245 × 10⁻¹⁶ Ω m² in the ab plane and 161 along c, with a harmonic mean of 209.", "In this method it has few carriers, whose number rests on a slight overlap of the bands, so these figures are only rough."]}, "run_times": {"this_property": ["r²SCAN single point with band energies (6 atoms, 720 k-points, bands at 72 k-points, spin-polarised): 20 s on 4 vCPUs (AMD EPYC).", "r²SCAN single point with band energies, 4 runs (6 atoms, 720 k-points, spin-polarised): from 23 s (bands at 168 k-points) to 37 s (bands at 320 k-points) on 16 vCPUs (Intel Xeon), summing to 2.0 min.", "BoltzTraP2, band interpolation and Boltzmann transport, 3 runs (6 atoms, 10 bands): from 4 s (72 irreducible k-points) to 5 s (405 irreducible k-points) on 4 vCPUs (Intel Xeon), summing to 13 s.", "Together these used 34 vCPU-minutes."]}}